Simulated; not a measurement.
{"formula": "Cs2KTaPo4", "space_group": "I-42m", "property": "refractive index and optical absorption", "method": {"name": "r²SCAN+rVV10 by independent particles, moved to HSE06's gap, without excitons, local fields, phonons or spin–orbit coupling", "program": "dft", "known_error": "In our tests on 54 crystals with direct gaps over 1.2 eV, it missed the refractive index measured below the gap by 3% on average, while Abbe numbers were about a quarter too high, and absorption near the edge was often only half the measured."}, "notes": ["If p, d or f levels of Po form a band edge, spin–orbit coupling mixes them, which can shrink the spread between polarisations.", "The onsets share the error of HSE06's gap. We have no test against measurement on compounds of Po or At, and in our tests on 56 of Tl, Pb or Bi, HSE06 without spin–orbit coupling missed the measured gap by 0.5 eV on average, and was usually too wide.", "Coordinates of k are in the reciprocal axes of the conventional cell.", "The remaining notes are on the crystal's structure and ground state.", "One compound that might be among its lowest competing phases, Ta₂₁Po₁₃ (structure by analogy, space group P6mm, with 136 atoms in its primitive cell), went uncalculated, so the energy above the hull may be too low.", "Nearly all the compounds of Po from which the hull is built are copies of like elements' compounds, so a missing competing phase is likelier than usual.", "Without spin–orbit coupling, the gap in r²SCAN+rVV10 of a compound of Pb, Bi or Po can be far wider than the real one, as it is in PbTe and Bi₂Te₃.", "With spin–orbit coupling a gap in r²SCAN+rVV10 is usually too narrow, so it needn't be nearer the real one than the gap without."], "caution": "Some of these results are doubtful; see the notes after them.", "structure": {"cell": {"a": 9.271, "c": 8.53}, "sites": [["Cs", "4c", 0, 0.5, 0], ["K", "2a", 0, 0, 0], ["Ta", "2b", 0, 0, 0.5], ["Po", "8i", 0.1688, 0.1688, 0.3166]], "relaxed_in": "r²SCAN+rVV10", "starting_structure": "a guess, made by putting other elements into another crystal's structure, with its cell estimated from like compounds, by learned potentials and a fit to DFT's volumes"}, "values": {"refractive_index_at_long_wavelengths": 2.43, "electronic_permittivity": 5.91, "refractive_index_at_589_nm": 2.95, "refractive_index_at_589_nm_by_polarisation": {"across c": 2.94, "along c": 2.99}, "birefringence_at_long_wavelengths": 0.026, "birefringence_at_589_nm": 0.057, "abbe_number": null, "onset_of_direct_absorption_at_1_per_μm_eV": 1.79, "onset_above_band_gap_eV": 0.02, "onset_of_direct_absorption_at_10_per_μm_eV": 2.27, "direct_absorption_at_589_nm_per_μm": 6.8, "efficiency_of_an_ideal_solar_cell_0.5_μm_thick_by_direct_absorption_percent": 26.7}, "ground_state": {"method": "r²SCAN+rVV10", "program": "dft", "energy_above_hull_meV_per_atom": 20, "magnetic_order": "none"}, "notes_on_the_results": {"notes": ["Every transition is moved up by 0.39 eV, which makes the least direct gap 1.76 eV, as in HSE06. That is also its band gap.", "The transition across r²SCAN+rVV10's least direct gap, at the zone-boundary point k = (1, 0, 0), is allowed: its Kane energy 2|p|²/m is 1.24 eV, as a mean over polarisations (1.9 across c and 0.00 along c). That is summed over the 2 transitions within about 0.03 eV of the lowest.", "Some polarisation reaches 1 per μm at 1.77 eV, and at 2.00 eV all of them do, a spread of 0.23 eV. By axis, it is first reached at 1.77 eV across c and 2.00 eV along c.", "Up to 9 eV, the mean ε₂, smoothed by 0.1 eV, has peaks of 7.3 at 3.4 eV, 6.5 at 4.0 eV and 9.9 at 6.1 eV.", "Light of 589 nm lies above the direct gap, so the index there is the real part of a complex one, which we haven't tested and which can change fast with the wavelength. The mean index rises by 0.0557 from 656 to 486 nm, for an Abbe number of 35.1, which doesn't count, since the crystal absorbs at or near those wavelengths.", "Sunlight (AM1.5G) offers 20.7 mA/cm² above the band gap of 1.76 eV, of which a film 500 nm thick on a mirror, with no reflection at its front, absorbs 19.8. With only the radiative loss of a perfect absorber with that gap, a film's efficiency would be 26.7%.", "Spin–orbit coupling, which is left out, narrows the least direct gap by 0.48 eV, and may move the onsets by as much. The absorption at 589 nm could then be much stronger. A solar cell's efficiency could be far from this one."]}, "run_times": {"this_property": ["HSE06 single point with band energies (8 atoms, 45 k-points, bands at 3 k-points): 52 s on 16 vCPUs (Intel Xeon).", "r²SCAN+rVV10 single point with independent-particle optics, 2 runs (8 atoms, 45 k-points): 37 s (1 k-point for the optics, 21 empty bands) and 4.2 min (66 empty bands, k·p interpolation between the k-points) on 4 vCPUs (Intel Xeon).", "Together these used 33 vCPU-minutes."]}}